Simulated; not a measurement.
{"formula": "In3CrF6", "space_group": "P4/mnc", "property": "magnetocrystalline anisotropy and orbital moments", "method": {"name": "r²SCAN with spin–orbit coupling, in the projected form, by second variation, without the spins' canting", "program": "dft", "known_error": "On insulators with first-row d³ or high-spin d⁵ ions in our tests, it missed the measured anisotropy by up to 0.35 meV per magnetic atom. On eight of those in the DFT code, second variation missed by up to 0.13 meV, which was half of that crystal's measured value, and gave the wrong sign for one with a tiny anisotropy. r²SCAN has no unique form for spins that can tilt. On 60 random magnets with small cells, in the DFT code but with older PAW data and coarser k-meshes, the spin–orbit part in its multicollinear form, which we trust less, differed from the projected form's by a median of 21%, and had the other sign for 6."}, "notes": ["These values belong to the calculated collinear order, which may well not be the real one, and another order would have others.", "Spin–orbit coupling is added to the collinear state by second variation. In r²SCAN the spin moments within atomic spheres are Cr ±2.40 μB. This calculation leaves out the U, so its moments and gap differ from the ground state's. Without spin–orbit coupling, and on a rough k-mesh, the gap is about 2.0 eV.", "The anisotropy is for 0 K, and includes the dipolar energy. We haven't tested the orbital moments against measurements.", "The remaining notes are on the crystal's structure and ground state.", "In our tests on five chlorides and bromides, the gap in r²SCAN with a U was up to 1.5 eV too narrow. We have tested no fluoride, whose gap may be several eV too narrow.", "r²SCAN+U can choose the wrong magnetic order, or give one to a crystal that really has none."], "caution": "Some of these results are doubtful; see the notes after them.", "structure": {"cell": {"a": 6.192, "c": 9.081}, "sites": [["In", "2a", 0, 0, 0], ["In", "4d", 0, 0.5, 0.25], ["Cr", "2b", 0, 0, 0.5], ["F", "4e", 0, 0, 0.2884], ["F", "8h", 0.2196, 0.3673, 0]], "relaxed_in": "r²SCAN+U (U = 1 eV on Cr)", "starting_structure": "a calculated one from the Alexandria database"}, "values": {"anisotropy_constant_MJ_per_m3": -0.0084, "anisotropy_energy_meV_per_magnetic_atom": -0.0091, "easy_plane_at_right_angles_to": "c", "direction_is_clear_of_the_known_error": false, "orbital_moments_μB": {"spins along c": {"Cr": -0.025}, "spins along a": {"Cr": -0.025}}}, "ground_state": {"method": "r²SCAN+U", "program": "dft", "energy_above_hull_meV_per_atom": 78, "magnetic_order": "antiferromagnetic", "kind_of_order_is_decided_in_this_method": false}, "notes_on_the_results": {"notes": ["In the calculated order, spins are parallel out to 6.19 Å, and opposed in all of the Cr–Cr pairs at 6.31 Å and in none at 8.76 Å. The real crystal's pattern can be another.", "The spins come out lying in the plane at right angles to c. Along c they cost 0.0091 meV per magnetic atom more, so K = −0.0084 MJ/m³. K is less than semilocal functionals usually miss by in an insulator, so which direction is easier isn't settled.", "In meV per magnetic atom, the energy along a less that along c is made of +0.0008 from spin–orbit coupling in second variation and −0.0100 from the dipolar fields between the atoms (without a sample's shape). Half the change in each element's spin–orbit energy is In +0.0000, Cr +0.0009, F +0.0000. That splits what two elements cause together equally between them, and would add up to the first part if second order were exact.", "Orbital moments are means over a site's atoms, projected on orthogonalised (Löwdin) atomic orbitals, in second variation, and positive where parallel to the atom's spin.", "The dipolar part is summed over the spin density of the run without spin–orbit coupling. It leaves out each atom's field on itself, taking an atom to be all the points that lie nearest to it. With touching spheres as the atoms, it would be −0.0099 meV per magnetic atom, in place of −0.0100.", "In its projected form, r²SCAN sees the spin density only along the direction that is being tested, so a tilt of the spins away from that direction has no exchange field. Symmetry lets the spins cant when they lie along some of these directions. The projected form leaves out the energy of that canting, which can exceed the whole anisotropy, and reverse its sign. Second variation in the multicollinear form, which includes canting but can also give an ion a false anisotropy, above all one of spin ½, would make the whole energy along a less that along c −0.0097 meV per magnetic atom, in place of −0.0091.", "The finest k-mesh has 256 points, with a smearing of 0.05 eV. The directions are compared by their free energies at that smearing. The PAW data and the cutoff, of 627 eV, are the defaults of the DFT code.", "The remaining notes are on the crystal's structure and ground state.", "Another structure of this formula, one from Alexandria in space group R-3, lies 57 meV per atom below the crystal.", "The magnetic order is undecided, since the lowest states are too close to rank with confidence."]}, "run_times": {"this_property": ["r²SCAN single point (20 atoms, 32 k-points, spin-polarised): 28 s on 4 vCPUs (Intel Xeon).", "NumPy and SciPy, dipolar sum over the spin density: 30 s on 4 vCPUs (Intel Xeon).", "r²SCAN single point with force-theorem magnetic anisotropy, continued from the converged state, 3 runs (20 atoms, 32 k-points, spin-polarised): from 71 s to 4.1 min (256-point k-mesh for the non-self-consistent bands) on 4 vCPUs (Intel Xeon), summing to 8.4 min.", "Together these used 37 vCPU-minutes."]}}